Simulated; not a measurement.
{"formula": "Co2Pd2Pt5", "space_group": "P-1", "property": "Bader charges", "method": {"name": "r²SCAN, with Bader's analysis of the density", "program": "our DFT code", "known_error": "In our tests on over 100 crystals, our DFT code's and VASP's mean charges of an element differed by 0.01 e in the median, and by about 0.3 e at most, in perchlorates, where our DFT code's match a calculation with all the electrons."}, "notes": ["A Bader charge is not an oxidation state: in a salt it's usually smaller, and in an alloy it also counts how the atoms share the space.", "Our own script averages the atoms' charges, and gives any maximum of the density on a bond between two like atoms of a non-metal or metalloid to those atoms.", "Electrons between the atoms, as in an electride, count as an atom's unless the density has a maximum there.", "The values leave out spin–orbit coupling.", "The remaining notes are on the crystal's structure and ground state.", "r²SCAN puts the magnetic metals Cr, Fe and Co too low in energy beside many of their compounds, so one that has been made can seem unstable, most of all where that element is among its competing phases.", "r²SCAN can give a metal moments that are too large, or that the real one lacks, and can choose the wrong order."], "structure": {"cell": {"a": 4.743, "b": 4.743, "c": 7.224, "alpha": 109.45, "beta": 89.59, "gamma": 119.9}, "sites": [["Co", "2i", 0.11, 0.8936, 0.3394], ["Pd", "2i", 0.3292, 0.6653, 0.0013], ["Pt", "1a", 0, 0, 0], ["Pt", "2i", 0.2173, 0.7821, 0.6623], ["Pt", "2i", 0.4541, 0.565, 0.3379]], "relaxed_in": "r²SCAN", "starting_structure": "a calculated one from the Alexandria database"}, "values": {"mean_charges_e": {"Co": 0.69, "Pd": 0.02, "Pt": -0.28}, "mean_basin_volumes_Å3": {"Co": 10.2, "Pd": 14.2, "Pt": 16.3}}, "ground_state": {"method": "r²SCAN", "program": "our DFT code", "energy_above_hull_meV_per_atom": 55, "magnetic_order": "ferromagnetic"}, "run_times": {"this_property": ["Our DFT code, r²SCAN single point with Bader charges, with its SCF unconverged (9 atoms, 792 k-points, spin-polarised): 9.1 min on 16 vCPUs (Intel Xeon).", "Our DFT code, r²SCAN single point with Bader charges (9 atoms, 792 k-points, spin-polarised): 11 min on 32 vCPUs (Intel Xeon).", "Together these used 8.2 vCPU-hours."]}}